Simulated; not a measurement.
{"formula": "Na3MnCr2O6", "space_group": "C2/m", "property": "effective masses", "method": {"name": "r²SCAN+U without spin–orbit coupling or phonons, as the bare bands' conductivity masses, averaged over each edge's carriers at 300 K", "program": "The DFT code and BoltzTraP2 26.3.1"}, "notes": ["A carrier's mass is the harmonic mean over directions.", "The distance to the next band is the least at one k-point, among the states within 0.1 eV of the edge.", "The masses are averaged over magnetic domains.", "The moments are held in their order, which a real crystal may have lost at 300 K. Another order, even of nearly the same energy, can halve or double a heavy mass.", "Values are capped at 50 mₑ. A heavier mass is only rough, and the interpolation's noise can make it far too light.", "These masses can depend strongly on the U, and with the same U two codes differed by a quarter in one of our tests. Real carriers in such a crystal may hop as small polarons, which are left out.", "The remaining notes are on the crystal's structure and ground state.", "In our tests on oxides, the gap in r²SCAN with a U missed measured ones by 0.5 eV on average, and was about as often too wide as too narrow.", "r²SCAN+U can choose the wrong magnetic order, or give one to a crystal that really has none."], "caution": "Some of these results are doubtful; see the notes after them.", "structure": {"cell": {"a": 5.276, "b": 8.844, "c": 5.616, "beta": 109.24}, "sites": [["Na", "2a", 0, 0, 0], ["Na", "4g", 0, 0.3336, 0], ["Mn", "2d", 0, 0.5, 0.5], ["Cr", "4h", 0, 0.1641, 0.5], ["O", "4i", 0.2193, 0, 0.7108], ["O", "8j", 0.2324, 0.3353, 0.6939]], "relaxed_in": "r²SCAN+U (U = 1.7 eV on Mn and 1 eV on Cr)", "starting_structure": "a calculated one from the Alexandria database"}, "values": {"electron_mass_mₑ": 15, "electron_masses_by_direction_mₑ": {"along b": 8.4, "at 3° from the normal to the bc plane": 17, "at 3° from c": 38}, "electron_density_of_states_mass_mₑ": 13, "effective_density_of_conduction_states_at_300_K_per_cm3": 1.2e+21, "distance_to_the_next_conduction_band_of_its_spin_eV": 1.46, "hole_mass_mₑ": 21, "hole_masses_by_direction_mₑ": {"at 3° from a": 14, "along b": 16, "at 3° from the normal to the ab plane": "over 50"}, "hole_density_of_states_mass_mₑ": 16, "effective_density_of_valence_states_at_300_K_per_cm3": 1.7e+21, "distance_to_the_next_valence_band_of_its_spin_eV": 0.4}, "ground_state": {"method": "r²SCAN+U", "program": "dft", "energy_above_hull_meV_per_atom": 22, "magnetic_order": "antiferromagnetic"}, "notes_on_the_results": {"notes": ["Holes: 14.4 mₑ at 3° from a, 16.0 along b and 110 at 3° from the normal to the ab plane, with a harmonic mean of 21.2. Their density-of-states mass, with all bands and valleys, is 16.4 mₑ. At the edge's own wavevector, the next band of its spin lies 0.51 eV lower. Among the states within 0.1 eV of the edge, that vertical distance falls to about 0.40 eV.", "The gap of these bands, 1.43 eV, is well under HSE06's, 2.94, but HSE06 can overstate the gaps of such compounds, so either may be the nearer.", "The magnetic cell is twice as large as the crystal's primitive cell. That folds the bands, so the next band can be the same one, brought from another wavevector.", "The remaining notes are on the crystal's structure and ground state.", "In its magnetic order, a distortion strains the crystal by up to 0.6% and shifts atoms by up to 0.02 Å, which is averaged out in the structure that is given."], "on_the_method": {"known_error": "We have no test on magnets or on bands as narrow as its electrons' and holes', whose masses depend strongly on the functional and the U, and whose real carriers often hop as small polarons."}}, "run_times": {"this_property": ["r²SCAN+U single point with band energies, 5 runs (24 atoms, 180 k-points, spin-polarised): from 38 s (bands at 1 k-point) to 3.3 min (bands at 320 k-points) on 16 vCPUs (Intel Xeon), summing to 8.7 min.", "BoltzTraP2, band interpolation and Boltzmann transport (24 atoms, 6 bands, 332 irreducible k-points): 3 s on 4 vCPUs (Intel Xeon).", "Together these used 2.3 vCPU-hours."]}}